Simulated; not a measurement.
{"formula": "Y3Ga5O12", "space_group": "Ia-3d", "property": "the electronic and static permittivities, Born charges and optical vibrations at Γ", "method": {"name": "the dielectric response, starting from the crystal as relaxed in PBE0", "program": "our DFT code", "run_in": "PBE0", "as_run": ["Our DFT code calculated the response to a field and the vibrations at Γ by perturbation theory in PBE0, for the relaxed crystal. The force constants come from a coarser k-mesh than usual, and are corrected by the change that r²SCAN shows between the two."], "by_quantity": ["birefringence: PBE0, of the electrons alone, at long wavelengths; in size", "refractive index: PBE0, of the electrons alone, at long wavelengths"], "in_general": "Perturbation theory gives the electronic permittivity and, except in most magnets, the Born charges. Where it can't take the ground state's functional, another stands in. Harmonic vibrations give the ions' part. Against measurements, r²SCAN's electronic permittivity was typically 5% off (HSE06's 2%), at worst 31% high or 66% low, and the top frequency 3%. Across 120 crystals, r²SCAN's static permittivity was typically 4% off below 20, and 21% above. Our DFT code gives the electrons' response and force constants. A repeat uses VASP. Our own scripts take slopes where runs give only forces or Berry phases, impose symmetry and sum rules, find the modes, and apply Gonze and Lee's formulas."}, "notes": ["Our DFT code calculated the response to a field and the vibrations at Γ by perturbation theory in PBE0, for the relaxed crystal. The force constants come from a coarser k-mesh than usual, and are corrected by the change that r²SCAN shows between the two."], "structure": {"cell": {"a": 12.274}, "sites": [["Y", "24c", 0.125, 0, 0.25], ["Ga", "16a", 0, 0, 0], ["Ga", "24d", 0.375, 0, 0.25], ["O", "96h", 0.0273, 0.0551, 0.6502]], "relaxed_in": "PBE0", "starting_structure": "a measured one from the Crystallography Open Database"}, "values": {"electronic_permittivity": 3.64, "static_permittivity": 12.5, "refractive_index": 1.909, "birefringence": 0, "lowest_optical_vibration_at_Γ_in_cm⁻¹": 105, "highest_vibration_at_Γ_without_the_longitudinal_shift_in_cm⁻¹": 759, "highest_vibration_at_Γ_with_the_longitudinal_shift_in_cm⁻¹": 759}, "notes_on_the_results": {"notes": ["Electronic permittivity ε∞, with the ions held: 3.64. Well below the gap and above the vibrations, the mean gives a refractive index of 1.909.", "Born charges in e, as means over directions: Y +3.74, Ga1 +3.35, Ga2 +2.78 (principal values +2.61, +2.61 and +3.13), O −2.19 (principal values −2.52, −2.06 and −1.99).", "Static permittivity, with the ions free and the cell held: 12.5. Of the 8.89 that the ions add to the mean, 3.22 comes from the vibration at 324 cm⁻¹ (kinetic energy 53% O, 27% Ga and 20% Y), 0.98 from that at 373 cm⁻¹ (68% O and 32% Ga) and 0.76 from that at 145 cm⁻¹ (73% Y and 22% Ga). The lowest vibration that adds 0.1 or more is at 111 cm⁻¹ (74% Ga and 19% O), and adds 0.29. The polar vibrations' mean frequency, weighted by what each adds and taken over inverse squares, is 255 cm⁻¹. That leaves out those under 111 cm⁻¹, which together add only 0.08.", "Optical vibrations at Γ, without the longitudinal shift, run from 105 to 759 cm⁻¹, and number 237. The lowest one's kinetic energy is 65% Y, 23% Ga and 11% O, and the highest one's 89% O. With the field that a long polar wave brings, the polar vibrations reach 725 cm⁻¹ at most, so the highest frequency is still the 759 of one that isn't polar."]}, "run_times": {"this_calculation": ["Our DFT code, PBE0 DFPT Γ-point phonons with their ground state (80 atoms, 2×2×2 k-mesh): 6.4 h on 32 vCPUs (Intel Xeon).", "Our DFT code, r²SCAN DFPT Γ-point phonons with their ground state, 2 runs (80 atoms): 22 min (2×2×2 k-mesh) and 42 min (3×3×3 k-mesh) on 16 vCPUs (AMD EPYC).", "Our DFT code, PBE0 single point (80 atoms, 2×2×2 k-mesh): 5.5 min on 16 vCPUs (AMD EPYC).", "Our DFT code, PBE0 DFPT permittivity and Born charges with their ground state (80 atoms, 2×2×2 k-mesh): 8.3 min on 32 vCPUs (AMD EPYC).", "Together these used 228 vCPU-hours."]}}